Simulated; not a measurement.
{"formula": "LiGaBr4", "space_group": "P2_1/c", "property": "surface energy and band edges", "of": {"face": "(1 3 -3)", "termination": "0.5 Br (out of LiGaBr4), with half a plane of LiGaBr4 at 1.88 Å, LiGaBr3.5 (out of LiGaBr4) at 3.84 Å and LiGaBr4 at 5.78 Å beneath it as cut"}, "method": {"name": "r²SCAN+rVV10 on a slab, with HSE06 for the band edges that are marked so", "program": "dft", "known_error": "In our tests on ten faces, ionisation energies were on average 0.4 eV off in HSE06 and 0.8 in r²SCAN, and up to 1.1 and 1.7 too low (MgO), and seven faces' affinities 0.3 and 0.4 eV off on average, and up to 0.9 and 1.2; the surface energy is untested."}, "notes": ["The cut isn't flat, but goes round some atoms.", "The cut breaks 2.9 Li–Br (2.67 to 2.79 Å) bonds per nm², for the two new faces together.", "The slab is bare and stoichiometric. A learned potential (PET-OMat) chose its cut and starting positions, from which r²SCAN+rVV10 relaxed it, with its middle held. A reconstruction may have been missed.", "The remaining notes are on the crystal's structure and ground state.", "The gap of a halide in r²SCAN+rVV10 is typically 25 to 35% too narrow, by our tests."], "structure": {"cell": {"a": 7.38, "b": 6.736, "c": 13.48, "beta": 92.85}, "sites": [["Li", "4e", 0.1482, 0.0088, 0.3733], ["Ga", "4e", 0.2984, 0.1772, 0.5998], ["Br", "4e", 0.0632, 0.1745, 0.187], ["Br", "4e", 0.1892, 0.6474, 0.067], ["Br", "4e", 0.3122, 0.1726, 0.945], ["Br", "4e", 0.4315, 0.6867, 0.8052]], "relaxed_in": "r²SCAN+rVV10", "starting_structure": "a calculated one from the Materials Project", "slab": {"atoms": 216, "thickness_A": 17.5, "surface_cell": {"a": 15.07, "b": 23.14, "gamma": 80.1}}}, "values": {"surface_energy_J_per_m2": 0.15, "ionisation_energy_eV": 7.47, "electron_affinity_eV": 3.49, "ionisation_energy_hse06_eV": 7.94, "electron_affinity_hse06_eV": 3.22, "gap_at_face_eV": 3.98, "tensile_surface_stress_averaged_over_directions_N_per_m": 0.0, "outer_atoms_move_out_from_slab_middle_A": {"Br": -0.15}}, "ground_state": {"method": "r²SCAN+rVV10", "program": "dft", "energy_above_hull_meV_per_atom": 0, "magnetic_order": "none"}, "run_times": {"this_property": ["The learned potential PET-OMat, first guess at the structure, which DFT may not use (24 atoms): 10 s on 4 vCPUs (AMD EPYC).", "The learned potential PET-OMat, screening and relaxations of candidate slabs, 5 runs: from 5 s (at most 128 atoms) to 6.5 min (at most 128 atoms, 13 faces) on 16 vCPUs (AMD EPYC), summing to 13 min.", "r²SCAN+rVV10 relaxation in a fixed cell, 8 runs (cell with vacuum): from 15 s (24 atoms, 9 k-points, 5 steps) to 3.7 min (216 atoms, 2 k-points, 5 steps) on 16 vCPUs (AMD EPYC), summing to 9.8 min.", "r²SCAN+rVV10 single point, 12 runs: from 9 s (24 atoms, 26 k-points) to 87 s (216 atoms, 2 k-points, cell with vacuum) on 16 vCPUs, summing to 6.2 min.", "r²SCAN+rVV10 single point, 3 runs (24 atoms): from 17 s (18 k-points) to 26 s (9 k-points, cell with vacuum) on 4 vCPUs (AMD EPYC), summing to 62 s.", "r²SCAN+rVV10 single point with band energies, 4 runs (cell with vacuum): from 57 s (48 atoms, 9 k-points, bands at 16 k-points) to 8.2 min (216 atoms, 2 k-points, bands at 10 k-points) on 16 vCPUs, summing to 12 min.", "r²SCAN+rVV10 single point with band energies, 2 runs (24 atoms, bands at 1 k-point): 11 s (8 k-points) and 13 s (12 k-points) on 4 vCPUs (AMD EPYC).", "HSE06 single point with band energies (24 atoms, 8 k-points, bands at 1 k-point): 19 s on 16 vCPUs (AMD EPYC).", "HSE06 single point, 4 runs (cell with vacuum): from 31 s (24 atoms, 4 k-points) to 4.7 min (144 atoms, 1 k-point) on 16 vCPUs, summing to 6.8 min.", "Together these used 13 vCPU-hours.", "These runs were for 4 cuts of its faces together."]}}